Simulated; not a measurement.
{"formula": "La2MgPt2Zn3", "space_group": "Cm", "property": "surface energy and work function", "of": {"face": "(1 0 0)", "terminations": ["half a plane of La, with MgZn at 0.91 Å beneath it as cut", "half a plane of La, with La at 1.32 Å and 2 Zn at 2.19 Å beneath it as cut"]}, "method": {"name": "r²SCAN on a slab", "program": "dft", "known_error": "In our r²SCAN tests, work functions were 0.2 eV too low on average and up to 0.7 (37 faces of 16 crystals), and five elements' mean surface energies within 21% of measurement; compounds' are untested."}, "notes": ["The surface stress is rough: in our test on one face of a metal, it went from 0.8 to 1.9 N/m with the mesh and the thickness.", "The cut leaves half of one plane on each side, and a face that ends in a whole plane can have very different values.", "The cut breaks 18.2 La–Zn (3.20 to 3.43 Å), 9.1 La–Mg (3.38 to 3.48 Å), 7.6 La–Pt (2.87 to 3.06 Å), 3.0 Mg–Zn (3.25 Å), 3.0 Zn–Zn (3.17 Å) and 1.5 La–La (3.97 Å) bonds per nm², for the two new faces together.", "The slab's two sides differ, so its energy and stress are their means, and any pair of numbers is in the order of the terminations.", "The slab is bare and stoichiometric. A learned potential (PET-OMat) chose its cut and starting positions, from which r²SCAN relaxed it, with its middle held. A reconstruction may have been missed, and no other thickness was tried.", "The values leave out spin–orbit coupling."], "values": {"mean_surface_energy_J_per_m2": 1.07, "work_function_eV": [3.04, 2.5], "mean_tensile_surface_stress_averaged_over_directions_N_per_m": 1.1, "outer_atoms_move_out_from_slab_middle_A": [{"La": -0.14}, {"La": -0.24}]}, "structure": {"cell": {"a": 10.156, "b": 4.228, "c": 7.792, "beta": 90.8}, "sites": [["La", "2a", 0, 0, 0], ["La", "2a", 0.1301, 0, 0.522], ["Mg", "2a", 0.4068, 0, 0.3138], ["Pt", "2a", 0.2821, 0, 0.004], ["Pt", "2a", 0.8451, 0, 0.5169], ["Zn", "2a", 0.414, 0, 0.7075], ["Zn", "2a", 0.7148, 0, 0.2086], ["Zn", "2a", 0.7163, 0, 0.817]], "relaxed_in": "r²SCAN", "starting_structure": "a calculated one from the Open Quantum Materials Database", "slab": {"atoms": 48, "thickness_A": 15.2, "surface_cell": {"a": 4.23, "b": 15.58, "gamma": 90.0}}}, "ground_state": {"method": "r²SCAN", "program": "dft", "energy_above_hull_meV_per_atom": 24, "magnetic_order": "none"}, "notes_on_the_results": {"notes": ["Another cut of this face gives 1.01 J/m², as the mean of its two sides."]}, "run_times": {"this_property": ["The learned potential PET-OMat, first guess at the structure, which DFT may not use (8 atoms): 10 s on 4 vCPUs (AMD EPYC).", "The learned potential PET-OMat, screening and relaxations of candidate slabs, 3 runs (at most 112 atoms): from 30 s (1 face) to 3.3 min (13 faces) on 16 vCPUs, summing to 4.8 min.", "r²SCAN relaxation in a fixed cell, 5 runs (cell with vacuum): from 71 s (16 atoms, 81 k-points, 4 steps) to 6.0 min (48 atoms, 27 k-points, 6 steps) on 16 vCPUs (Intel Xeon), summing to 13 min.", "r²SCAN single point, 10 runs: from 35 s (16 atoms, 169 k-points, cell with vacuum) to 7.8 min (48 atoms, 52 k-points, cell with vacuum) on 16 vCPUs (Intel Xeon), summing to 24 min.", "Together these used 11 vCPU-hours.", "These runs were for 5 cuts of its faces together."]}}